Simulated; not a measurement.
{"formula": "Rb3AgF6", "space_group": "P2_1/c", "property": "electric field gradients and quadrupole couplings", "method": {"name": "r²SCAN", "program": "dft", "known_error": "In our tests on 74 crystals, none a known magnet or with a U, 83 quadrupole couplings lay typically 10% from the measured ones, but small ones can be far off, and in four salts with nearly degenerate d orbitals Fe's Mössbauer splittings were mostly 1.6 to 3 times too large."}, "notes": ["The gradients are for atoms at rest. Vzz is the tensor's principal value of largest size. A coupling is the size of eQVzz/h, for the isotope's tabulated quadrupole moment Q (Stone, IAEA, INDC(NDS)-0833, 2021). A site's number counts its element's sites in the structure's order.", "The gradients are those of the magnetic state, whose order, uneven filling of the orbitals or slight distortion can give a site a gradient or an asymmetry that the structure's symmetry forbids. Where it makes a site's atoms differ, the largest is given. An NQR line leaves out the hyperfine field of that order, which would split it.", "The remaining notes are on the crystal's structure and ground state.", "r²SCAN can choose the wrong magnetic order, or give one to a crystal that really has none."], "caution": "Some of these results are doubtful; see the notes after them.", "values": {"sites": {"Rb1": {"Vzz_1e21_V_per_m2": 1.22, "asymmetry": 0.81, "Vzz_axis": "at 78° to its shortest bond (to F)", "isotope": "87Rb", "quadrupole_coupling_size_MHz": 3.94, "highest_NQR_line_MHz": 2.17}, "Rb2": {"Vzz_1e21_V_per_m2": -2.59, "asymmetry": 0.37, "Vzz_axis": "at 70° to its shortest bond (to F)", "isotope": "87Rb", "quadrupole_coupling_size_MHz": 8.38, "highest_NQR_line_MHz": 4.28}, "Ag": {"Vzz_1e21_V_per_m2": 0.48, "asymmetry": 0.65}, "F1": {"Vzz_1e21_V_per_m2": 13.0, "asymmetry": 0.01}, "F2": {"Vzz_1e21_V_per_m2": 12.9, "asymmetry": 0.06}, "F3": {"Vzz_1e21_V_per_m2": 13.0, "asymmetry": 0.07}}}, "structure": {"cell": {"a": 6.416, "b": 6.67, "c": 11.158, "beta": 124.8}, "sites": [["Rb", "2a", 0, 0, 0], ["Rb", "4e", 0.2653, 0.0526, 0.7498], ["Ag", "2d", 0.5, 0, 0.5], ["F", "4e", 0.1921, 0.0383, 0.2848], ["F", "4e", 0.2806, 0.6747, 0.0427], ["F", "4e", 0.3894, 0.2426, 0.0568]], "relaxed_in": "r²SCAN", "starting_structure": "a calculated one from the Alexandria database"}, "ground_state": {"method": "r²SCAN", "program": "dft", "energy_above_hull_meV_per_atom": 0, "magnetic_order": "antiferromagnetic"}, "notes_on_the_results": {"notes": ["Where the asymmetry is near 1, Vzz's sign and axis say little.", "The remaining notes are on the crystal's structure and ground state.", "Without a U, the gap in r²SCAN of a compound with moments on an open d shell can be several times too narrow."]}, "run_times": {"this_property": ["r²SCAN single point with electric field gradients (40 atoms, 48 k-points, spin-polarised): 76 s on 16 vCPUs (Intel Xeon)."]}}